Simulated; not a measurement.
{"formula": "MgRh2O4", "space_group": "Fd-3m", "property": "dielectric response", "method": {"name": "r²SCAN perturbation theory, at 0 K", "program": "dft", "known_error": "In our tests against measurements, in r²SCAN, electronic permittivities over 5, in transition metals' compounds, were typically 16% too high (12 crystals), and static ones under 20 in those compounds were 13% off (10, mostly measured at room temperature)."}, "notes": ["The indices and the reflectance, at normal incidence, hold well below the gap and above the vibrations, and the polarisability is by Clausius and Mossotti's relation.", "Tensors have x along a and y in the plane of a and b, and a Born tensor is that of the atom at its site's listed position, with a row for each direction of the field.", "The listed frequencies are harmonic, at Γ and transverse, with each degenerate set given once. Stability away from Γ wasn't calculated.", "The remaining notes are on the crystal's structure and ground state.", "In our tests on compounds of Rh, Ir, Pd, Pt or Au with oxygen or a halogen, the gap in r²SCAN was typically 30 to 50% narrower than HSE06's, which may itself be too wide."], "values": {"static_permittivity": 9.66, "electronic_permittivity": 6.08, "ionic_permittivity": 3.58, "refractive_index": 2.47, "principal_refractive_indices": [2.466, 2.466, 2.466], "birefringence": 0.0, "reflectance_below_the_gap": 0.179, "electronic_polarisability_Å3_per_formula_unit": 11.7, "static_permittivity_tensor": [[9.66, 0, 0], [0, 9.66, 0], [0, 0, 9.66]], "electronic_permittivity_tensor": [[6.08, 0, 0], [0, 6.08, 0], [0, 0, 6.08]], "born_charges_e": [{"site": "Mg", "mean": 2.29}, {"site": "Rh", "mean": 2.81, "tensor": [[2.81, 0.65, 0.65], [0.65, 2.81, 0.65], [0.65, 0.65, 2.81]]}, {"site": "O", "mean": -1.98, "tensor": [[-1.98, 0.12, 0.12], [0.12, -1.98, 0.12], [0.12, 0.12, -1.98]]}], "infrared_active_frequencies_cm-1": [244, 346, 514, 568], "permittivity_that_each_adds": [0.33, 0.28, 2.56, 0.42], "other_optical_frequencies_cm-1": [178, 287, 289, 384, 446, 457, 468, 473, 521, 562, 586, 622], "highest_polar_longitudinal_frequency_cm-1": 645}, "structure": {"origin_choice": 2, "cell": {"a": 8.548}, "sites": [["Mg", "8a", 0.125, 0.125, 0.125], ["Rh", "16d", 0.5, 0.5, 0.5], ["O", "32e", 0.26, 0.26, 0.26]], "relaxed_in": "r²SCAN", "starting_structure": "a measured one from the Crystallography Open Database"}, "ground_state": {"method": "r²SCAN", "program": "dft", "energy_above_hull_meV_per_atom": 0, "magnetic_order": "none"}, "notes_on_the_results": {"notes": ["Of the 3.58 that the ions add to the mean permittivity, 2.56 comes from the vibration at 514 cm⁻¹ (kinetic energy 78% O and 21% Rh), 0.42 from that at 568 cm⁻¹ (88% O) and 0.33 from that at 244 cm⁻¹ (56% Rh, 32% Mg and 12% O). The polar vibrations' mean frequency, weighted by what each adds and taken over inverse squares, is 436 cm⁻¹.", "The lowest optical vibration's kinetic energy is 85% Rh and 15% O, and the highest one's 100% O.", "The structure's symmetry forbids piezoelectricity."]}, "run_times": {"this_property": ["r²SCAN DFPT Γ-point phonons, permittivity and Born charges with their ground state (14 atoms, 5×5×5 k-mesh, 6×6×6 k-mesh for the field's response in a reduced basis): 94 s on 16 vCPUs (AMD EPYC)."]}}